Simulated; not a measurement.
{"fragment": "BN(CH3)2", "formula": "BC2H6N", "face": "Mo(321)", "about": "Part of a network of reactions for the thermal atomic layer deposition of Mo on itself. The slab was cut from the crystal at rev-vdW-DF2's lattice (a = 3.149 Å), and is 8.2 Å thick, with its lowest 45% of atoms held. It has narrow (110) terraces, between close-packed steps. In rev-vdW-DF2's tests of this slab with Cl, CO and an adatom, a finer k-mesh than the energies' moved an energy of adsorption by up to 0.02 eV (0.9%), a wider cell (where the site was the same) by 0.010 eV (0.5%), and more held layers by 0.007 eV (0.4%), where the percentages are of those energies' mean size.", "method": "Plane-wave PAW DFT. rev-vdW-DF2 made the structures and vibrations, from starts that learned potentials proposed, and r²SCAN+rVV10, optB88-vdW and RPBE are single points on those structures. optB88-vdW is close kin to rev-vdW-DF2, so their agreement shows little, and RPBE has no dispersion, so it binds large fragments too weakly. A star marks what is adsorbed. Each fragment is alone in its cell on a clean face, where a film that grows is crowded and rough. Energies are electronic, with no zero-point energy unless they say so. The slab is Mo66, with its lowest 30 atoms held, in a cell of 1.11 nm² by 25 Å, with a dipole correction. Its k-mesh is 2×2 shifted for structures and 3×3 for energies, which are extrapolated from a Gaussian smearing of 0.2 eV. Each energy had a search for lower electronic states. rev-vdW-DF2's also tested for a magnet, and the other methods have spin only where it found one. Free molecules and solids were relaxed in rev-vdW-DF2 too, in cells and meshes of their own, and each method has one cutoff for them and the slab. Atoms count as bonded within 1.22 times the sum of their covalent radii plus 0.1 Å, and hollows of different stacking aren't told apart. Wavenumbers are with the slab held still, so by the reduced mass the stretch of a bond to one of its atoms is too low, by up to about half where that atom is much the lighter.", "search": "The learned potential PET-MAD relaxed 112 starts, which were made by docking it at random sites. It then tried 64 changes to the lowest. Another learned potential relaxed 144 more starts. DFT relaxed 2 of the proposed structures.", "known_errors": ["Against 9 binding energies of H, O and small molecules on Ru, Rh and Ir, derived from measurements, the mean absolute error was 0.33 eV (29% of the mean size) in rev-vdW-DF2, 0.49 (43%) in r²SCAN+rVV10, 0.33 (29%) in optB88-vdW and 0.29 (25%) in RPBE. In rev-vdW-DF2, all of them were too strong. RPBE's error is mostly that of NH₃ and two alkanes, which it binds too weakly or not at all. In rev-vdW-DF2, 7 differences between them of over 0.2 eV (0.61 on average) were 25% off, and 100% had the right sign. So rev-vdW-DF2 missed our pass mark (0.2 eV and 25%, with differences under 50% off and 85% right in sign). Trends between faces are barely tested. No measured case had a halogen, a precursor or a large ligand, or was on Mo or a compound.", "A random 75 early fragments were searched again, about three times as hard and from another seed. In rev-vdW-DF2 that found a state over 0.1 eV lower (3% of a mean formation energy) in 6 of them, by at most 0.8 eV. The larger ones among them had had about 50 to 65 starts on PET-MAD, where later ones have 112."], "formation_energy_eV": {"reaction": "BH3(g) + NH3(g) + 2 CH4(g) → BN(CH3)2* + 4 H2(g)", "rev-vdW-DF2": -1.43, "r²SCAN+rVV10": -1.36, "optB88-vdW": -1.3, "RPBE": -0.01, "range": "1.42 eV, 139% of their mean size (0.13 eV without RPBE)", "signs": "too near zero to tell"}, "in_rev-vdW-DF2": {"bonded": "B to 4 Mo; N to 1 Mo", "bonds_to_the_slab_Å": {"B1–Mo(s)": [2.26, 2.27, 2.38, 2.4], "N2–Mo(s)": [2.3]}, "own_bonds_Å": {"B1–N2": 1.5, "N2–C3": 1.47, "N2–C7": 1.48}, "bader_charge_e": -0.63, "bader_charges_e": {"B1": 0.11, "N2": -1.39, "C3": 0.31, "C7": 0.29}, "work_function_eV": {"clean": 4.45, "with_it": 3.92}, "d_band_centre_of_the_bonded_atoms_when_clean_eV": -0.2, "largest_move_of_a_slab_atom_Å": 0.18, "wavenumbers_cm-1": "78 117 136 212 223 235 255 349 444 452 468 820 983 1007 1068 1109 1126 1231 1369 1387 1407 1428 1431 1447 2829 2901 2910 2973 2993 3016", "poses_and_their_eV_above_it_on_the_structures_mesh": [["B to 4 Mo; N to 1 Mo", 0.0], ["B to 4 Mo; N to 1 Mo", 0.12]], "structure_Å": "B1 0.00 0.00 0.32; N2 -0.37 -0.57 1.66; C3 -1.34 0.19 2.47; H4 -0.83 1.02 3.00; H5 -1.83 -0.46 3.21; H6 -2.10 0.68 1.83; C7 0.72 -1.06 2.53; H8 0.31 -1.75 3.29; H9 1.22 -0.21 3.03; H10 1.46 -1.59 1.92; Mo(s) 0.84 -1.39 -1.44; Mo(s) -1.23 0.50 -1.51; Mo(s) 1.76 1.00 -0.70; Mo(s) -1.13 -2.08 0.10"}, "run_times": ["a search for a fragment's poses with the learned potential PET-MAD (76 atoms): 307 s on 16 vCPUs (AMD EPYC).", "relaxations with a learned potential, and not DFT (76 atoms): 21 s on one shared H100.", "rev-vdW-DF2 relaxation of a slab, 3 runs (66 to 76 atoms): 29 to 488 s each on 16 vCPUs (AMD EPYC, Intel Xeon).", "rev-vdW-DF2 single point on a slab, with a search for lower electronic states, 3 runs (66 to 76 atoms): 16 to 364 s each on 16 vCPUs (AMD EPYC).", "r²SCAN+rVV10 single point on a slab, with a search for lower electronic states, 2 runs (66 to 76 atoms): 117 to 258 s each on 16 vCPUs (AMD EPYC).", "optB88-vdW single point on a slab, with a search for lower electronic states, 2 runs (66 to 76 atoms): 36 to 97 s each on 16 vCPUs (AMD EPYC).", "RPBE single point on a slab, with a search for lower electronic states, 2 runs (66 to 76 atoms): 34 to 118 s each on 16 vCPUs (AMD EPYC, Intel Xeon).", "rev-vdW-DF2 force constants of an adsorbate by finite differences in the DFT code, 2 runs (76 atoms): 599 to 1,220 s each on 16 vCPUs (AMD EPYC, Intel Xeon)."]}